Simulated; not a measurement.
{"formula": "PrLuSe3", "space_group": "Cmcm", "property": "the gap's shift by zero-point motion and by warming, and its slope", "method": {"name": "the gap with temperature, starting from the crystal as relaxed in r²SCAN+rVV10", "program": "VASP 6.6.1; our DFT code; the learned potential PET-OMat", "settings": {"functional": "r2SCAN"}, "run_in": "r²SCAN", "in_general": "Second-order perturbation theory (Allen, Heine and Cardona, non-adiabatic) shifts the ground state's band edges by PBEsol's or r²SCAN's harmonic phonons, corrected for long polar waves. Thermal expansion comes from a learned potential, which relaxes the crystal itself, and its effect from the ground state's method. Anharmonicity, spin–orbit coupling and excitons are omitted. PBE's zero-point shifts mostly lie within 25% of measured ones (Miglio and others, 2020), and slopes are usually too gentle. A run that names no functional takes r²SCAN where the tool allows that for the crystal, and otherwise PBEsol. In our tests on 15 crystals, r²SCAN's zero-point shifts were 40% over measured ones at the median. PBEsol's shifts are ABINIT's or Quantum ESPRESSO 7.5's, with our own pseudopotentials. r²SCAN's are VASP's, from displaced supercells. Our scripts join the sums and work out α, the expansion, supercells' force constants and, outside ABINIT, the longest waves.", "caveats": ["Our PAW files hold the 4f electrons of Pr in the core, as those of a trivalent ion, so its 4f moments and levels are left out unless a method treats that shell by name."]}, "values": {"zero-point_shift_of_the_gap_with_r²SCAN's_phonons_in_meV": null, "shift_of_the_gap_at_300_K_from_the_static_crystal's_with_r²SCAN's_phonons_in_meV": null, "change_of_the_gap_with_temperature_near_300_K_with_r²SCAN's_phonons_in_meV/K": null, "change_of_the_gap_with_temperature_near_300_K_at_a_fixed_lattice_with_r²SCAN's_phonons_in_meV/K": null, "zero-point_shift_of_the_gap_at_a_fixed_lattice_with_r²SCAN's_phonons_in_meV": null, "shift_of_the_gap_at_300_K_at_a_fixed_lattice_with_r²SCAN's_phonons_in_meV": null, "band_gap_at_300_K_with_r²SCAN's_phonons_in_eV": null, "Fröhlich_coupling_α_of_the_more_strongly_coupled_carrier_with_r²SCAN's_phonons": null}, "structure": {"cell": {"a": 4.02, "b": 13.026, "c": 9.926}, "sites": [["Pr", "4c", 0, 0.2522, 0.25], ["Lu", "4a", 0, 0, 0], ["Se", "4c", 0, 0.9163, 0.25], ["Se", "8f", 0, 0.3573, 0.5613]], "relaxed_in": "r²SCAN+rVV10", "starting_structure": "a measured one from the Crystallography Open Database"}, "notes_on_the_results": {"notes": ["The gap with temperature, by the non-adiabatic theory of Allen, Heine and Cardona in VASP, with r²SCAN's electrons and harmonic phonons in the ground state's own cell: no result. Its electrons didn't reach self-consistency in r²SCAN."]}, "run_times": {"this_calculation": ["Our DFT code, r²SCAN single point (10 atoms, 96 k-points): 15 s on 4 vCPUs (AMD EPYC).", "Our DFT code, r²SCAN DFPT permittivity and Born charges with their ground state (10 atoms, 96 k-points, 96-point k-mesh for the field's response in a reduced basis): 6.6 min on 16 vCPUs (Intel Xeon).", "The learned potential PET-OMat, relaxation, and quasi-harmonic phonons in supercells (10-atom unit cell): 53 s on 4 vCPUs (AMD EPYC).", "Our DFT code, r²SCAN+rVV10 single point, 4 runs (10 atoms, 162 k-points): 13 to 32 s each on 4 vCPUs, summing to 83 s.", "Our DFT code, r²SCAN+rVV10 single point with band energies, 4 runs (10 atoms, 96 k-points, bands at 33 k-points): 14 to 29 s each on 4 vCPUs, summing to 71 s."]}}